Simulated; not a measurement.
{"molecule": "Cu(nacnac)(SMe2)", "what": "The cross section and rate for the ionisation of (dimethyl sulfide)(N,N'-dimethyl-2,4-pentanediiminato)copper by electrons, with its polarisability, in the gas", "formula": "C9H19CuN2S", "ligands": {"nacnac": "N,N'-dimethyl-2,4-pentanediiminato", "SMe2": "dimethyl sulfide"}, "about": "Each species is calculated as one molecule in vacuum, in its lowest form found. Molecules are chosen to fill series, and some have never been made.", "series": ["The ions of Cu(SMe2)X, in the gas", "The ions of Cu(nacnac)L (L neutral), in the gas"], "method": {"structure": "The lowest form found of the neutral, a singlet, from starts that the learned potential OrbMol-v2 proposed. It was relaxed in ωB97X-D3(BJ), in PySCF.", "cross_section": "The binary-encounter-Bethe (BEB) model of Kim and Rudd (Phys. Rev. A 50, 3954), a formula with no fitted constant, on the binding and kinetic energies of Hartree–Fock orbitals from PySCF 2.15.1. Those are in def2-TZVP. The level with the largest share (98%) of the orbital that ωB97X-D3(BJ)'s ion lacks is moved to ωB97M-V's vertical ionisation energy, as is any that lies above that, and the others keep Hartree–Fock's energies, which are often too deep. The rates depend strongly on those levels, so they're rougher than the peak. It's the total over all the ions that a collision gives, but leaves out excitation followed by autoionisation. Orbitals of like energies are listed together. Atoms beyond Ne have that basis uncontracted, and SBKJC core potentials, after Huo and Kim (Chem. Phys. Lett. 319, 576). Ionisation from those cores is left out.", "on_G₀W₀'s_levels": "The same sum, on ωB97X-D3(BJ)'s orbitals in that basis, with their binding energies from PySCF's G₀W₀ (density-fitted, by analytic continuation), and with no level moved. Each estimates a band of the photoelectron spectrum, without spin–orbit coupling, though beyond about 20 eV a real band often breaks up into satellites. Levels that DFT puts deeper than 40 eV only keep DFT's energies, and are marked so. A level's make-up is Löwdin's, in the free atoms' orbitals.", "dipole_and_polarisability": "ωB97M-V without its VV10 term, in PySCF, with all electrons in x2c-TZVPPall and diffuse functions. The polarisability is the electronic part alone, from the dipole in small static fields."}, "checks_against_measurements": ["On 1 measured peak cross section of a transition metal's compound, BEB on Hartree–Fock's levels is off by 0.30 Å² (2.0%), but that is too few to judge. BEB on G₀W₀'s levels is off by 9.7%.", "The rates, and the cross sections away from the peak, aren't checked.", "On 23 measured first photoelectron bands of transition metals' compounds (mostly closed shells), G₀W₀ is off by a mean of 0.25 eV (2.6%) and at most 0.7 eV, which passes the limit of 5% that was set beforehand. Their deeper levels aren't checked.", "On 16 measured polarisabilities (of hydrides, halides, three metallocenes and OsO4), ωB97M-V is off by a mean of 0.31 Å³ (3.6%), which passes the limit of 6% that was set beforehand, as do its trends. It had no case like this one, so this counts as unchecked."], "doubts": ["Some of these results are doubtful; see the notes after them."], "vertical_ionisation_energy_eV": {"ωB97M-V": 6.22, "PBE0-D3(BJ)": 6.12, "r²SCAN-D4": 6.07, "B2GP-PLYP-D3(BJ)": 6.4}, "Hartree–Fock_orbitals_[binding_eV,kinetic_eV,electrons]": [[6.6, 38.5, 2, "moved to the ionisation energy"], [8.7, 131.2, 2], [9.6, 94.1, 2], [9.8, 72.9, 2], [10.7, 148.1, 2], [11.2, 160.5, 2], [11.7, 73.8, 2], [12.2, 216.7, 2], [12.3, 132.3, 2], [12.5, 153.6, 4], [13.2, 37.2, 2], [13.6, 55.1, 2], [13.7, 74.7, 2], [14.2, 30.8, 4], [14.4, 35.3, 2], [14.5, 27.8, 4], [15.1, 32.1, 2], [15.6, 44.8, 2], [15.9, 26.8, 4], [16.2, 26.5, 4], [16.7, 31.3, 2], [17.1, 25.8, 4], [17.3, 35.3, 2], [18.3, 40.3, 2], [20.1, 41.8, 2], [22.7, 25.8, 2], [23.6, 40.3, 2], [24.5, 39.2, 2], [25.2, 36.0, 2], [26.4, 34.1, 2], [26.6, 38.4, 2], [27.7, 40.5, 2], [29.7, 22.1, 2], [32.3, 48.4, 4], [90.4, 137.3, 6], [139.1, 72.1, 2], [305.7, 435.9, 18], [422.0, 601.9, 4]], "BEB_cross_section_Å²": {"8 eV": 0.645, "10 eV": 1.43, "12 eV": 2.48, "15 eV": 4.72, "20 eV": 10.8, "30 eV": 20.7, "50 eV": 29.8, "70 eV": 32.3, "100 eV": 32.2, "200 eV": 26.7, "500 eV": 16.4, "1000 eV": 10.2}, "its_peak": {"eV": 82, "Å²": 32.5}, "BEB_rate_coefficient_for_Maxwellian_electrons_m³_per_s": {"kT = 2 eV": {"value": 1.8e-15, "with_the_methods'_highest_and_lowest_ionisation_energies": [1.7e-15, 2e-15]}, "kT = 3 eV": {"value": 9.1e-15, "with_the_methods'_highest_and_lowest_ionisation_energies": [8.6e-15, 9.6e-15]}, "kT = 5 eV": {"value": 4.5e-14, "with_the_methods'_highest_and_lowest_ionisation_energies": [4.4e-14, 4.6e-14]}, "kT = 10 eV": {"value": 2.2e-13, "with_the_methods'_highest_and_lowest_ionisation_energies": [2.1e-13, 2.2e-13]}}, "on_G₀W₀'s_levels": {"G₀W₀_levels_[binding_eV,kinetic_eV,electrons,make-up]": [[6.4, 47.3, 2, "46% N 2p, 43% C 2p"], [6.6, 165.3, 2, "50% Cu 3d, 28% N 2p"], [7.4, 181.8, 2, "61% Cu 3d, 24% S 3p"], [7.8, 194.3, 2, "67% Cu 3d"], [7.9, 222.7, 2, "83% Cu 3d"], [8.1, 227.2, 2, "85% Cu 3d"], [9.6, 99.6, 2, "36% N 2p, 31% Cu 3d"], [10.0, 92.3, 2, "45% S 3p, 31% Cu 3d"], [10.0, 113.1, 2, "36% Cu 3d, 35% C 2p"], [10.7, 61.2, 2, "35% N 2p, 22% C 2p"], [10.9, 43.1, 2, "53% C 2p, 22% N 2p"], [12.1, 37.2, 2, "56% C 2p, 29% H 1s"], [12.2, 45.2, 2, "59% C 2p, 22% H 1s"], [12.5, 41.8, 2, "42% S 3p, 25% C 2p"], [13.3, 31.0, 6, "57% C 2p, 31% H 1s"], [13.6, 28.0, 4, "60% C 2p, 34% H 1s"], [13.9, 32.9, 2, "59% C 2p, 29% H 1s"], [14.1, 42.1, 2, "52% C 2p, 28% N 2p"], [14.8, 26.6, 6, "58% C 2p, 29% H 1s"], [15.1, 27.5, 2, "54% C 2p, 25% H 1s"], [15.2, 31.7, 2, "59% C 2p"], [15.7, 33.4, 2, "55% C 2p, 22% N 2p"], [15.8, 25.5, 4, "55% C 2p, 27% H 1s"], [16.4, 38.6, 2, "39% C 2p, 24% N 2p"], [17.7, 42.2, 2, "49% C 2p, 21% C 2s"], [20.2, 26.9, 2, "30% S 3s, 24% H 1s"], [20.5, 41.3, 2, "39% C 2s, 25% H 1s"], [21.6, 40.5, 2, "38% C 2s, 29% H 1s"], [22.0, 36.9, 2, "41% C 2s, 27% H 1s"], [23.2, 37.2, 4, "52% C 2s, 29% H 1s"], [23.6, 41.2, 2, "53% C 2s"], [25.6, 21.8, 2, "37% S 3s, 32% C 2s"], [27.2, 49.1, 4, "39% N 2s, 33% C 2s"], [77.5, 137.2, 6, "100% Cu 3p", "DFT's"], [121.4, 72.0, 2, "99% Cu 3s", "DFT's"], [279.7, 435.5, 18, "99% C 1s", "DFT's"], [391.2, 601.4, 4, "100% N 1s", "DFT's"]], "BEB_cross_section_Å²": {"8 eV": 0.658, "10 eV": 1.85, "12 eV": 3.46, "15 eV": 7.01, "20 eV": 15.1, "30 eV": 26.8, "50 eV": 36.7, "70 eV": 39.1, "100 eV": 38.5, "200 eV": 31.6, "500 eV": 19.3, "1000 eV": 11.9}, "its_peak": {"eV": 78, "Å²": 39.2}, "BEB_rate_coefficient_for_Maxwellian_electrons_m³_per_s": {"kT = 2 eV": 2.4e-15, "kT = 3 eV": 1.2e-14, "kT = 5 eV": 6.2e-14, "kT = 10 eV": 2.8e-13}, "agreement": "Its first level, at 6.36 eV, is 2% above ωB97M-V's vertical ionisation energy. Its peak is 21% above that on Hartree–Fock's levels, and its rate at kT = 3 eV is 36% above theirs."}, "in_ωB97M-V": {"dipole_moment_D": 3.48, "mean_polarisability_Å³": 27.4}, "atoms_in_ωB97X-D3(BJ)_Å": "Cu 0.000 0.000 0.000; C 1.135 -0.698 4.057; C 1.007 -0.153 2.645; N 0.131 -0.697 1.819; C -0.695 -1.791 2.306; C 1.861 0.929 2.322; C 1.982 1.677 1.128; C 2.996 2.808 1.157; N 1.288 1.461 0.023; C 1.521 2.329 -1.121; H 1.378 -1.772 4.044; H 0.186 -0.589 4.606; H 1.918 -0.173 4.617; H -0.105 -2.691 2.562; H -1.284 -1.520 3.202; H -1.414 -2.078 1.526; H 2.522 1.246 3.130; H 3.763 2.669 0.378; H 3.499 2.867 2.130; H 2.509 3.776 0.959; H 2.563 2.286 -1.487; H 1.291 3.389 -0.908; H 0.871 2.016 -1.950; C -0.937 -2.587 -1.623; S -1.235 -0.814 -1.621; C -0.484 -0.394 -3.201; H -1.449 -3.060 -2.474; H 0.141 -2.800 -1.662; H -1.345 -2.988 -0.686; H -0.614 0.687 -3.344; H 0.589 -0.630 -3.197; H -0.990 -0.929 -4.017", "notes_on_the_results": {"doubts": ["In the reference determinant of B2GP-PLYP-D3(BJ), Cu(nacnac)(SMe2)⁺ at the neutral's structure is a mixture of spins (⟨S²⟩ is 0.95, against 0.75 for a pure doublet), which makes B2GP-PLYP-D3(BJ) less sure."]}, "run_times": ["ωB97X-D3(BJ) relaxations of a neutral species, with its vibrations, and its single points in four functionals and with spin–orbit coupling, and its ions at that structure, its Hartree–Fock orbitals and its dipole in small fields, in PySCF (32 atoms): 2,112 s on 16 vCPUs (AMD EPYC).", "ωB97X-D3(BJ) single points of a neutral and its cation, with the neutral's Hartree–Fock orbitals and G0W0 levels, in PySCF (32 atoms): 720 s on 16 vCPUs (Intel Xeon)."]}